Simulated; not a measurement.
{"formula": "Sc4RuRh2Sn", "space_group": "R-3m", "property": "electric field gradients and quadrupole couplings", "method": {"name": "r²SCAN", "program": "dft", "known_error": "In our tests on 74 crystals, 83 quadrupole couplings of various elements lay typically 10% from the measured ones, and within 25% four times in five, though small ones can be far off."}, "notes": ["The gradients are for atoms at rest. Vzz is the tensor's principal value of largest size. A coupling is the size of eQVzz/h, for the isotope's tabulated quadrupole moment Q (Stone, IAEA, INDC(NDS)-0833, 2021). A site's number counts its element's sites in the structure's order.", "Spin–orbit coupling is left out, which can move the gradients at and beside Sn. In our tests it moved some heavy elements' by next to nothing, and Bi's in Bi₂Se₃ by over half."], "caution": "Some of these results are doubtful; see the notes after them.", "values": {"sites": {"Sc1": {"Vzz_1e21_V_per_m2": -0.4, "asymmetry": 0.0, "Vzz_axis": "along c (towards a neighbouring Ru)", "isotope": "45Sc", "quadrupole_coupling_size_MHz": 2.15, "highest_NQR_line_MHz": 0.461}, "Sc2": {"Vzz_1e21_V_per_m2": 0.96, "asymmetry": 0.0, "Vzz_axis": "along c (along its bonds to Rh and Sn)", "isotope": "45Sc", "quadrupole_coupling_size_MHz": 5.1, "highest_NQR_line_MHz": 1.09}, "Ru": {"Vzz_1e21_V_per_m2": 3.35, "asymmetry": 0.0, "isotope": "101Ru", "quadrupole_coupling_size_MHz": 37.2, "highest_NQR_line_MHz": 11.2}, "Rh": {"Vzz_1e21_V_per_m2": -1.85, "asymmetry": 0.0}, "Sn": {"Vzz_1e21_V_per_m2": 2.02, "asymmetry": 0.0}}}, "structure": {"cell": {"a": 4.63, "c": 23.173}, "sites": [["Sc", "6c", 0, 0, 0.1155], ["Sc", "6c", 0, 0, 0.3693], ["Ru", "3a", 0, 0, 0], ["Rh", "6c", 0, 0, 0.2518], ["Sn", "3b", 0, 0, 0.5]], "relaxed_in": "r²SCAN", "starting_structure": "a calculated one from the Alexandria database"}, "ground_state": {"method": "r²SCAN", "program": "dft", "energy_above_hull_meV_per_atom": 78, "magnetic_order": "none"}, "notes_on_the_results": {"notes": ["At Ru, Rh and Sn, a coarser mesh of k-points may change the gradient by up to a quarter, or by 0.04 × 10²¹ V/m² where it is small."]}, "run_times": {"this_property": ["r²SCAN single point with electric field gradients (8 atoms, 2,916 k-points): 12 s on 16 vCPUs (AMD EPYC).", "r²SCAN single point with electric field gradients (8 atoms, 1,372 k-points): 21 s on 4 vCPUs (AMD EPYC).", "Together these used 4.6 vCPU-minutes."]}}